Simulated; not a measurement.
{"reaction": "[VO₂(C₂H₄O₂)(H₂O)₃]⁺ + C₂H₄O₂ ⇌ [VO₂(C₂H₄O₂)₂(H₂O)₂]⁺ + H₂O", "what": "Exchange of hydroxide, oxide or water for C₂H₄O₂, to give V(V) with 2 × acetate, at a net charge of +1", "ligand": {"name": "acetate", "as_a_neutral_molecule": "C₂H₄O₂", "SMILES_without_its_movable_protons,_and_with_its_donors_numbered": "[O-:1]C(C)=[O:2]"}, "about": "An equilibrium in water at 25 °C and infinite dilution, of the sort that decides what wet etches, cleans and polishes dissolve and keep in solution. A complex here has one central atom, and is given in its lowest form found, with whatever number of bound waters that has. Ions and ligands are crossed to fill series, so many of these species would really precipitate, polymerise or react further, or form too slowly to be seen, and none of that is considered.", "series": ["Exchange of hydroxide, oxide or water for C₂H₄O₂, to give M(V) with 2 × acetate, at a net charge of +1", "Exchange of hydroxide, oxide or water for L, with a charge of 0, to give V(V) with 2 × L, at a net charge of +1", "Exchange of hydroxide, oxide or water for C₂H₄O₂, to give V(V) with n × acetate, at a net charge of +1", "Exchange of hydroxide, oxide or water for C₂H₄O₂, to give V(V) with 2 × acetate, at a net charge of q"], "method": {"solvent": "There are two models of the water, both inside a continuum. The fuller one gives each solute 12 explicit outer waters, beyond any that are bound to its centre. The other has no outer waters. The continuum has no hydrogen bonds, and hydrates small or highly charged ions too weakly, so without outer waters a reaction that neutralises charge is often too favourable by many powers of ten.", "structures": "The learned potential OrbMol-v2, with a cheap continuum and corrections from DFT, searched the number of bound waters, the donors, the protons' places, the shape and the conformation. The lowest forms were then relaxed in B3LYP-D4 by PySCF, in C-PCM water with SMD's radii, with def2-SVP on H to F, def2-TZVP on heavier atoms (less the main groups' f functions), and diffuse functions on N, chalcogens and halogens. They were ranked by their free energy in ωB97M-V, the main method, less 8 kJ/mol for each bound water, which is our estimate of its gain from outer waters. The lowest was given outer waters, as were any close second and any likely form with one or two more bound waters, which may last only among outer ones. The lowest of those was then taken, by that method and the potential's vibrations, or by DFT's own where those were in doubt. It's used in every method. The model with no outer waters uses the form from which that cluster was begun, which needn't be its own lowest. Except under its clusters, a species is described below as it is with no outer waters.", "outer_waters": "The learned potential searched about 250 arrangements of the outer waters on that form, and B3LYP-D4 relaxed the whole of the likeliest cluster in which the solute keeps its protons and ligands. Its vibrations are from one-sided differences of DFT's forces, less the potential's estimate of their anharmonic error. A solute X has the chemical potential of X(H₂O)₁₂, less that of (H₂O)₁₂ at a twelfth of the liquid's concentration. One minimum so stands for the liquid's many arrangements. Bound waters may come off as it relaxes, which leaves more than 12 outer ones, and those further ones are subtracted at water's own chemical potential. The solute's conformation isn't searched again among the waters, so it may keep an inner hydrogen bond that they would really open. A free ligand, or an ion with only water's ligands, usually has the mean of two or three independent searches. Any CCSD(T) value with outer waters is ωB97M-V's, plus what CCSD(T) changes in the reaction without them, in which each proton is for this counted as H₃O⁺ less H₂O. There is none if a species has another form among the waters.", "free_energies": "All methods share the terms for nuclear motion: a rigid rotor with B3LYP-D4's unscaled harmonic vibrations, from differences of its forces, with Grimme's free-rotor entropy for modes under about 100 cm⁻¹. Small imaginary wavenumbers, which waters' nearly free turns often give, count as real. The terms include the spin's multiplicity and the symmetry number, which for a complex and its clusters is that of its donors on the nearest ideal polyhedron, halved if it's chiral and its ligand isn't. A linear complex has the whole molecule's, if that is larger. Other forms, conformers and orbital degeneracy aren't counted. Solutes are at 1 mol/L, and water is the pure liquid.", "stand_ins": "So it searched again, with a closed-shell element standing in for the centre, for the outer waters of [VO₂(C₂H₄O₂)(H₂O)₃]⁺, and for the outer waters of [VO₂(C₂H₄O₂)₂(H₂O)₂]⁺. DFT relaxed both results with the real element, and the second was taken if it was clearly lower or a new form.", "energies": "Final energies are single points by PySCF, in the def2-TZVPD basis with density fitting, in SMD's continuum of water at 25 °C, with SMD18's radii for Br and I and at least 2 Å for each metal. Elements past Kr have def2's scalar-relativistic core potentials, and there is no other relativity, no spin–orbit coupling and no counterpoise correction. The second continuum is C-PCM, with 1.2 times the van der Waals radii (1.32 Å for H, and at least 2.4 Å for metals) and no surface tensions. The values in a vacuum are on the same structures. There most ions with two or more negative charges don't bind their last electrons, which only the basis holds in. CCSD(T) is a composite estimate of its basis limit in a vacuum, with ωB97M-V's solvation energy added: Hartree–Fock in quadruple zeta, MP2's correlation extrapolated from triple and quadruple zeta (both by PySCF), and Psi4's DLPNO-CCSD(T) less its local MP2 in triple zeta, with its normal cut-offs, but for a tight one on pairs and looser ones on triples. The bases are jun-cc-pV(n+d)Z for H, B to F and Al to Cl, cc-pwCVnZ for the d block, and aug-cc-pwCVnZ less its highest diffuse shell for the heavier p block, with core potentials from Cu on. The d block's outer cores and the heavier p block's d shells are correlated, and other cores are frozen. On 14 small reactions of ours, the local approximation was 0.014 eV (0.6% of their mean size) from canonical CCSD(T) on average, and at most 0.04 eV (3%), and bound every complex a little too weakly. The local approximation can err more for a metal's oxo ions than for other species. On seven such reactions it was within 0.04 eV of canonical CCSD(T) for four, and off by 1.0, 2.2 and 2.3 powers of ten for the rest, the last being for HMnO₄'s pKa with no outer waters, which it puts at −2.0 against the canonical −4.3 (about 50% off).", "water": "With outer waters, a water molecule's chemical potential is the step from (H₂O)₁₂ to (H₂O)₁₃, by the means of about 16 searches of each. Without them, it's that of one molecule in the continuum, at 55.34 mol/L.", "properties": "Charges, spins and Wiberg's bond orders are of ωB97M-V's orbitals in SMD, in intrinsic atomic orbitals that are built on the free atoms' Hartree–Fock orbitals. The frontier levels are that calculation's too, where the lowest empty one is often a diffuse state, and the dipole is about the centre of mass.", "tests": "Of 464 species that were searched again with twice the starts, 13 came out over 14 kJ/mol lower with outer waters, which is 2.5 powers of ten in a constant, and 13 as much higher. The largest fall was 25 kJ/mol. Of 925 searches of outer waters on ions that had several, 1 ended over 25 kJ/mol above their middle one, or the lower of two. Such a stray is left out, but wouldn't be noticed in a complex with a ligand, which nearly always has only one. In 189 reactions with no outer waters, ωB97M-V/def2-QZVPPD was 2.9 kJ/mol from the main method on average (4.2% of their free energies' mean size). In 189 reactions with no outer waters, ωB97M-V by Psi4 was 0.9 kJ/mol from the main method on average (1.3% of their free energies' mean size).", "runs": "The runs below include those on rival forms, whose warnings needn't apply to the forms that are used."}, "results": [{"model": "with 12 outer waters", "equation": "[VO₂(C₂H₄O₂)(H₂O)₃]⁺ + C₂H₄O₂ ⇌ [VO₂(C₂H₄O₂)₂(H₂O)₂]⁺ + H₂O", "known_error": "We found too few measured constants of this sort to check it. As a rough guide, this is the check of our binding constants. Against 553 binding constants that were measured, or follow from measured constants, ωB97M-V's values with 12 outer waters were 2.5 powers of ten off on average (50% of their mean size), with a mean error of +1.8.", "scatter": "Independent searches of one solute's outer waters scatter by about 6 kJ/mol, which here is a standard deviation of about 1.5 in the value.", "log₁₀ K of exchange": {"ωB97M-V": -2.4, "PBE0-D3(BJ)": -3.2, "r²SCAN-D4": -3.3, "CCSD(T)": -3.2}, "agreement": "The 4 methods agree in sign, and span 0.9, or 37% of ωB97M-V's value. They share the structures and the model of the water, whose errors aren't in that spread."}, {"model": "with no outer waters", "equation": "[VO₂(C₂H₄O₂)(H₂O)₃]⁺ + C₂H₄O₂ ⇌ [VO₂(C₂H₄O₂)₂(H₂O)₂]⁺ + H₂O", "known_error": "We found too few measured constants of this sort to check it. As a rough guide, this is the check of our binding constants. Against 553 binding constants that were measured, or follow from measured constants, ωB97M-V's values with no outer waters were 9.3 powers of ten off on average (185% of their mean size), with a mean error of +9.3.", "log₁₀ K of exchange": {"ωB97M-V": -2.5, "PBE0-D3(BJ)": -1.9, "r²SCAN-D4": -2.1, "LC-ωPBE-D3(BJ)": -2.2, "CCSD(T)": -3.3}, "agreement": "The 5 methods agree in sign, and span 1.4, or 56% of ωB97M-V's value. They share the structures and the model of the water, whose errors aren't in that spread.", "in_another_continuum": {"ωB97M-V in C-PCM": -2.5}}], "free_energy's_parts_kJ_per_mol": {"ωB97M-V energy in a vacuum": -46.6, "ωB97M-V SMD solvation": 37.4, "B3LYP-D4 nuclear motion, with spin and symmetry": 23.6, "total with no outer waters": 14.4, "ωB97M-V change to the model with outer waters": -0.9, "total with 12 outer waters": 13.6}, "species": [{"species": "[VO₂(C₂H₄O₂)(H₂O)₃]⁺", "spin": "singlet", "coordination_number": 6, "shape": "distorted octahedral", "opposite_each_other": ["H₂O and H₂O", "H₂O and O", "O and carboxyl O of C₂H₄O₂"], "bonds_to_the_centre": [{"donor": "carboxyl O of C₂H₄O₂", "B3LYP-D4_lengths_Å": [2.263], "ωB97M-V_bond_orders": [0.18]}, {"donor": "O", "B3LYP-D4_lengths_Å": [1.595, 1.622], "ωB97M-V_bond_orders": [1.98, 1.81]}, {"donor": "H₂O", "B3LYP-D4_lengths_Å": [2.05, 2.051, 2.203], "ωB97M-V_bond_orders": [0.35, 0.35, 0.2]}], "ωB97M-V_charges_e": {"V": 1.42, "C₂H₄O₂": 0.06, "O, on average": -0.53, "H₂O, on average": 0.2}, "the_ligands'_movable_protons_are_on": {"carboxyl O": 1}, "most_positive_proton": {"on": "O", "ωB97M-V_charge_e": 0.451, "B3LYP-D4_bond_length_Å": 0.973}, "ωB97M-V_levels_eV": {"highest filled": -10.863, "lowest empty": -0.589}, "ωB97M-V_dipole_D": 11.77, "ωB97M-V_SMD_solvation_energy_kJ_per_mol": -347.7, "CCSD_T1_diagnostic": 0.0264, "B3LYP-D4_zero_point_energy_kJ_per_mol": 379.8, "symmetry_number": 1, "searched": {"relaxations by the learned potential": 528, "constitutions ranked by DFT": 79, "forms that DFT began to relax": 15}, "other_forms": [{"form": "[VO₂(C₂H₄O₂)(H₂O)₂]⁺", "spin": "singlet", "shape": "trigonal bipyramidal", "donors": {"carboxyl O of C₂H₄O₂": 1, "O": 2, "H₂O": 2}, "the_ligands'_movable_protons_are_on": {"carboxyl O": 1}, "free_energy_above_it_with_no_outer_waters_kJ_per_mol": {"ωB97M-V": 5.4, "PBE0-D3(BJ)": 1.5, "r²SCAN-D4": 7.7, "LC-ωPBE-D3(BJ)": 2.2}}, {"form": "[VO(C₂H₃O₂)(OH)(H₂O)₂]⁺", "spin": "singlet", "shape": "octahedral", "donors": {"carboxyl O of C₂H₃O₂": 2, "OH": 1, "O": 1, "H₂O": 2}, "free_energy_above_it_with_no_outer_waters_kJ_per_mol": {"ωB97M-V": 8.4, "PBE0-D3(BJ)": 8.7, "r²SCAN-D4": 5.3, "LC-ωPBE-D3(BJ)": 8.0}}], "its_clusters_with_outer_waters": [{"hydrogen_bonds_given_to_the_outer_waters": 6, "hydrogen_bonds_taken_from_them": 3, "ωB97M-V_charge_on_them_e": 0.44, "B3LYP-D4_bonds_to_the_centre_Å": {"carboxyl O of C₂H₄O₂": [2.583], "O": [1.59, 1.65], "H₂O": [1.98, 2.008, 2.095]}, "ωB97M-V_chemical_potential_less_that_with_no_outer_waters_kJ_per_mol": -30.0}]}, {"species": "C₂H₄O₂", "spin": "singlet", "the_ligands'_movable_protons_are_on": {"carboxyl O": 1}, "most_positive_proton": {"on": "O", "ωB97M-V_charge_e": 0.427, "B3LYP-D4_bond_length_Å": 0.976}, "ωB97M-V_most_negative_donor's_charge_e": -0.61, "ωB97M-V_levels_eV": {"highest filled": -10.77, "lowest empty": 0.988}, "ωB97M-V_dipole_D": 2.73, "ωB97M-V_SMD_solvation_energy_kJ_per_mol": -27.4, "CCSD_T1_diagnostic": 0.0145, "B3LYP-D4_zero_point_energy_kJ_per_mol": 159.4, "symmetry_number": 1, "searched": {"relaxations by the learned potential": 132, "constitutions ranked by DFT": 1, "forms that DFT began to relax": 3}, "its_clusters_with_outer_waters": [{"hydrogen_bonds_given_to_the_outer_waters": 1, "hydrogen_bonds_taken_from_them": 2, "ωB97M-V_charge_on_them_e": 0.03, "ωB97M-V_chemical_potential_less_that_with_no_outer_waters_kJ_per_mol": 9.3}, {"hydrogen_bonds_given_to_the_outer_waters": 1, "hydrogen_bonds_taken_from_them": 3, "ωB97M-V_charge_on_them_e": -0.03, "ωB97M-V_chemical_potential_less_that_with_no_outer_waters_kJ_per_mol": 13.1}, {"hydrogen_bonds_given_to_the_outer_waters": 1, "hydrogen_bonds_taken_from_them": 2, "ωB97M-V_charge_on_them_e": 0.03, "ωB97M-V_chemical_potential_less_that_with_no_outer_waters_kJ_per_mol": 9.5}]}, {"species": "[VO₂(C₂H₄O₂)₂(H₂O)₂]⁺", "spin": "singlet", "coordination_number": 6, "shape": "distorted octahedral", "opposite_each_other": ["H₂O and H₂O", "O and carboxyl O of C₂H₄O₂", "O and carboxyl O of C₂H₄O₂"], "bonds_to_the_centre": [{"donor": "carboxyl O of C₂H₄O₂", "B3LYP-D4_lengths_Å": [2.148, 2.388], "ωB97M-V_bond_orders": [0.24, 0.13]}, {"donor": "O", "B3LYP-D4_lengths_Å": [1.59, 1.623], "ωB97M-V_bond_orders": [2.0, 1.8]}, {"donor": "H₂O", "B3LYP-D4_lengths_Å": [2.044, 2.046], "ωB97M-V_bond_orders": [0.35, 0.36]}], "ωB97M-V_charges_e": {"V": 1.41, "C₂H₄O₂, on average": 0.09, "H₂O, on average": 0.23, "O, on average": -0.53}, "the_ligands'_movable_protons_are_on": {"carboxyl O": 2}, "most_positive_proton": {"on": "O", "ωB97M-V_charge_e": 0.456, "B3LYP-D4_bond_length_Å": 0.973}, "ωB97M-V_levels_eV": {"highest filled": -10.938, "lowest empty": -0.639}, "ωB97M-V_dipole_D": 7.77, "ωB97M-V_SMD_solvation_energy_kJ_per_mol": -306.9, "CCSD_T1_diagnostic": 0.0249, "B3LYP-D4_zero_point_energy_kJ_per_mol": 480.8, "symmetry_number": 2, "searched": {"relaxations by the learned potential": 220, "constitutions ranked by DFT": 32, "forms that DFT began to relax": 9}, "other_forms": [{"form": "[VO(C₂H₃O₂)₂(H₂O)₂]⁺", "spin": "singlet", "shape": "pentagonal bipyramidal", "donors": {"carboxyl O of C₂H₃O₂": 4, "O": 1, "H₂O": 2}, "free_energy_above_it_with_no_outer_waters_kJ_per_mol": {"ωB97M-V": 3.8, "PBE0-D3(BJ)": 9.2, "r²SCAN-D4": -5.3, "LC-ωPBE-D3(BJ)": 6.8}}, {"form": "[VO₂(C₂H₄O₂)₂(H₂O)]⁺", "spin": "singlet", "shape": "trigonal bipyramidal", "donors": {"carboxyl O of C₂H₄O₂": 2, "O": 2, "H₂O": 1}, "the_ligands'_movable_protons_are_on": {"carboxyl O": 2}, "free_energy_above_it_with_no_outer_waters_kJ_per_mol": {"ωB97M-V": 5.4, "PBE0-D3(BJ)": 2.9, "r²SCAN-D4": 9.0, "LC-ωPBE-D3(BJ)": 2.6}}], "B3LYP-D4_harmonic_wavenumbers_cm⁻¹": "27 36 47 53 68 95 106 115 126 151 163 174 187 192 212 215 223 248 268 280 377 421 450 476 494 511 541 594 600 633 671 738 743 892 923 937 940 954 1023 1028 1031 1046 1047 1329 1336 1360 1375 1387 1394 1424 1429 1475 1481 1588 1591 1659 1663 2984 3048 3049 3104 3137 3139 3185 3185 3713 3719 3787 3794", "B3LYP-D4_atoms_Å": "V 0.000 0.000 0.000; O 1.738 -1.260 1.047; C 1.753 -2.466 1.354; C 2.970 -3.146 1.881; O 0.693 -3.213 1.195; H 3.603 -2.427 2.416; H 3.534 -3.529 1.013; H 2.701 -3.996 2.521; O 1.672 1.345 -0.084; C 2.850 1.504 0.281; C 3.610 2.745 -0.047; O 3.507 0.595 0.947; H 2.921 3.576 -0.239; H 4.192 2.548 -0.964; H 4.317 2.991 0.756; O -0.129 0.638 1.939; O 0.951 -0.652 -1.688; O -0.875 -1.357 0.159; O -1.000 1.084 -0.594; H -0.037 -2.650 0.795; H 2.928 -0.223 1.077; H 0.427 0.157 2.578; H 0.034 1.587 2.084; H 1.289 0.033 -2.292; H 0.474 -1.302 -2.233", "its_clusters_with_outer_waters": [{"hydrogen_bonds_given_to_the_outer_waters": 4, "hydrogen_bonds_taken_from_them": 3, "ωB97M-V_charge_on_them_e": 0.36, "B3LYP-D4_bonds_to_the_centre_Å": {"carboxyl O of C₂H₄O₂": [2.174, 2.486], "O": [1.596, 1.634], "H₂O": [1.969, 1.989]}, "ωB97M-V_chemical_potential_less_that_with_no_outer_waters_kJ_per_mol": -29.2}], "the_first_cluster's_B3LYP-D4_atoms_Å": "V 0.000 0.000 0.000; O 1.863 -0.675 1.501; C 1.972 -1.720 2.157; C 3.091 -1.987 3.104; O 1.067 -2.663 2.059; H 3.892 -1.252 2.968; H 3.468 -3.010 2.963; H 2.694 -1.916 4.130; O 1.444 1.602 -0.273; C 2.478 2.080 0.208; C 3.075 3.358 -0.275; O 3.128 1.499 1.190; H 2.453 3.804 -1.059; H 4.086 3.153 -0.659; H 3.179 4.049 0.575; O -0.401 1.000 1.649; O 1.236 -0.885 -1.283; O -0.677 -1.402 0.495; O -1.048 0.673 -0.998; H 0.337 -2.337 1.449; H 2.708 0.605 1.428; H -0.378 0.501 2.518; H -0.113 1.969 1.821; H 2.172 -0.533 -1.446; H 1.305 -1.888 -1.182; O -2.379 -3.370 1.448; H -2.066 -3.299 2.375; H -1.980 -2.581 1.026; O -1.741 4.018 3.975; H -1.938 3.150 4.409; H -1.483 4.611 4.697; O -2.248 1.571 5.096; H -3.130 1.251 4.853; H -1.623 0.906 4.723; O 5.919 0.955 1.531; H 6.119 0.853 2.474; H 5.021 1.336 1.503; O -0.621 -4.915 -0.046; H -0.299 -5.662 0.481; H -1.252 -4.434 0.544; O -1.120 -2.862 3.946; H -1.357 -3.275 4.791; H -0.254 -3.235 3.706; O 5.277 -1.310 0.102; H 4.770 -1.906 0.674; H 5.553 -0.563 0.688; O 2.716 3.310 3.452; H 2.685 2.882 4.321; H 3.095 2.639 2.856; O 3.676 -0.093 -1.720; H 3.972 -0.388 -2.594; H 4.267 -0.561 -1.071; O 0.236 3.419 2.192; H 1.092 3.415 2.682; H -0.447 3.695 2.854; O 1.474 -3.480 -1.064; H 2.216 -3.649 -0.462; H 0.707 -3.965 -0.663; O -0.427 -0.206 3.992; H -0.698 -1.158 4.004; H 0.445 -0.180 4.417"}], "run_times": ["a search by a learned potential (OrbMol-v2, with a cheap continuum), with single points by B3LYP-D4 in C-PCM water in PySCF, 3 runs (3 to 23 atoms): 18 to 375 s each on 8 vCPUs (AMD EPYC).", "relaxation of the likeliest forms by B3LYP-D4 in C-PCM water, in PySCF, 4 runs (17 to 25 atoms): 112 to 1,057 s each on 8 vCPUs (AMD EPYC, Intel Xeon).", "a search by a learned potential (OrbMol-v2, with a cheap continuum), with single points and forces by B3LYP-D4 in C-PCM water in PySCF, 2 runs (20 to 23 atoms): 542 to 646 s each on 8 vCPUs (Intel Xeon).", "relaxation of the likeliest forms by B3LYP-D4 in C-PCM water, in PySCF, 2 runs (3 to 8 atoms): 17 to 38 s each on 4 vCPUs (AMD EPYC).", "vibrations by B3LYP-D4 in C-PCM water, in PySCF, 2 runs (3 to 8 atoms): 5 to 56 s each on 4 vCPUs (AMD EPYC).", "def2-TZVPD single points in PySCF, in four functionals in SMD water, and in ωB97M-V also in C-PCM and a vacuum, 13 runs (3 to 22 atoms): 11 to 1,382 s each on 4 vCPUs (AMD EPYC).", "vibrations by B3LYP-D4 in C-PCM water, in PySCF, 6 runs (17 to 25 atoms): 217 to 906 s each on 16 vCPUs (AMD EPYC, Intel Xeon).", "a search for forms with more bound waters by a learned potential (OrbMol-v2, with a cheap continuum), with single points by B3LYP-D4 in C-PCM water in PySCF, 2 runs (23 to 28 atoms): 117 to 161 s each on 8 vCPUs (AMD EPYC).", "a search of outer waters by a learned potential (OrbMol-v2, with a cheap continuum), 5 runs (44 to 61 atoms): 580 to 1,898 s each on 32 vCPUs (AMD EPYC).", "relaxation with outer waters by B3LYP-D4 in C-PCM water, in PySCF, 5 runs (44 to 56 atoms): 288 to 2,150 s each on 16 vCPUs (AMD EPYC).", "a search of outer waters by a learned potential (OrbMol-v2, with a cheap continuum), with a closed-shell stand-in for the centre, 2 runs (56 to 61 atoms): 1,587 to 1,742 s each on 32 vCPUs (AMD EPYC).", "vibrations with outer waters by B3LYP-D4 in C-PCM water, in PySCF, 8 runs (44 to 61 atoms): 1,165 to 4,568 s each on 32 vCPUs (AMD EPYC, Intel Xeon).", "def2-TZVPD single points in PySCF, in three functionals in SMD water, 2 runs (56 to 61 atoms): 894 to 1,165 s each on 32 vCPUs (AMD EPYC).", "def2-TZVPD single points in PySCF, in three functionals in SMD water, 3 runs (44 atoms): 1,020 to 1,484 s each on 8 vCPUs (AMD EPYC, Intel Xeon).", "a search by a learned potential (OrbMol-v2, with a cheap continuum), with single points and forces by B3LYP-D4 in C-PCM water in PySCF (28 atoms): 1,281 s on 16 vCPUs (AMD EPYC).", "def2-TZVPD single points in PySCF, in four functionals in SMD water, and in ωB97M-V also in C-PCM and a vacuum, 2 runs (25 atoms): 752 to 879 s each on 8 vCPUs (AMD EPYC).", "relaxation with outer waters by B3LYP-D4 in C-PCM water, in PySCF, 2 runs (61 atoms): 1,290 to 1,461 s each on 32 vCPUs (AMD EPYC, Intel Xeon)."]}